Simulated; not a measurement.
{"formula": "Ba4Mn3AmO12", "space_group": "R-3m", "property": "band gap", "method": {"name": "HSE06, without phonons or spin–orbit coupling", "program": "our DFT code", "known_error": "We have no test on such magnets, and in our tests on four magnetic dioxides of actinides HSE06 missed the measured gap by 0.3 eV on average."}, "notes": ["Whether the gap is direct is judged in the zone of the magnetic cell, which is twice as large as the crystal's primitive cell and folds its bands.", "With americium this gap may depend on the code: in our one test, of its diiodide, VASP's was 0.4 eV narrower than our DFT code's.", "Excitations within a partly filled d shell can absorb light far below this gap.", "Spin–orbit coupling, which is left out, splits a partly filled f shell, and may change this gap markedly.", "The remaining notes are on the crystal's structure and ground state.", "Nearly all the compounds of Am from which the hull is built are copies of like elements' compounds, so a missing competing phase is likelier than usual.", "A partly filled 5f shell has several states in r²SCAN, and a calculation can end in one that is up to 0.1 eV per atom above the lowest, with another gap and another ranking of the magnetic orders. In our tests against measurement, r²SCAN bound trivalent americium too weakly, by about 0.8 eV for each Am atom, and tetravalent by 0.4. So it can make americium divalent where it really isn't.", "The ground state's moments on americium are the spins alone, without the orbital moments that spin–orbit coupling brings. In trivalent americium, the usual kind, the orbital moment cancels the spin, so americium may really have no moment.", "r²SCAN puts the filled 5f levels of americium too high and the empty ones too low, so the real gap may be much wider than r²SCAN's, as it was by 1.5 to 2 eV in our tests of three dioxides.", "r²SCAN+U can choose the wrong magnetic order, or give one to a crystal that really has none."], "caution": "The crystal's structure or ground state is in some doubt; see the notes after the results.", "values": {"band_gap_eV": 2.9, "gap_type": "direct", "least_direct_gap_eV": 2.9, "band_gap_with_spin_orbit_eV": null, "sizes_of_the_largest_moments_within_atomic_spheres_μB": {"Am": 4.49, "Mn": 2.6}}, "structure": {"cell": {"a": 5.805, "c": 28.605}, "sites": [["Ba", "6c", 0, 0, 0.2174], ["Ba", "6c", 0, 0, 0.3691], ["Mn", "3a", 0, 0, 0], ["Mn", "6c", 0, 0, 0.0873], ["Am", "3b", 0, 0, 0.5], ["O", "18h", 0.1462, 0.8538, 0.9578], ["O", "18h", 0.157, 0.843, 0.1225]], "relaxed_in": "r²SCAN+U (U = 1.7 eV on Mn)", "starting_structure": "a guess, made by putting other elements into another crystal's structure, with its cell estimated from like compounds, by learned potentials and a fit to DFT's volumes"}, "ground_state": {"method": "r²SCAN+U", "program": "our DFT code", "energy_above_hull_meV_per_atom": 0, "band_gap_eV": 1.24, "band_gap_with_spin_orbit_eV": 1.07, "magnetic_order": "antiferromagnetic"}, "notes_on_the_results": {"notes": ["HSE06 with spin–orbit coupling isn't set up here for magnets. The change that the coupling makes in r²SCAN+U would leave a gap of 2.73 eV, but what it does to this partly filled shell there needn't hold in HSE06.", "The remaining notes are on the crystal's structure and ground state.", "In its magnetic order, a distortion strains the crystal by up to 0.3% and shifts atoms by up to 0.08 Å, which is averaged out in the structure that is given.", "The ground state's band edges weren't searched for again with spin–orbit coupling, so its gap with that may be too wide."]}, "run_times": {"this_property": ["Our DFT code, HSE06 single point with band energies, 2 runs (40 atoms, 12 k-points, bands at 7 k-points, spin-polarised): 19 min each on 32 vCPUs (Intel Xeon).", "Our DFT code, PBEsol+U single point, 2 runs (40 atoms, 9 k-points, spin-polarised): 62 s to 1.9 min each on 4 vCPUs (Intel Xeon).", "Our DFT code, PBEsol+U search for the lowest filling of the orbitals (40 atoms, 9 k-points, spin-polarised, light settings): 8.9 min on 4 vCPUs (Intel Xeon).", "Together these used 21 vCPU-hours."]}}